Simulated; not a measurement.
{"formula": "Y2TiPt4Ge3", "space_group": "P-4m2", "property": "magnetic ground state among collinear orders", "method": {"name": "r²SCAN", "program": "dft", "known_error": "On metals with no moment on V to Ni or in an f shell in our tests, it told rightly whether a magnet has a net moment or is an antiferromagnet in 4 of 7, gave moments to 7 of 18 that have no magnetic order, and made weak magnets' moments several times too large. Its competing phases and elements may have used any of our builds. Put on one zero, their energies agreed within 0.13 meV per atom in nine of ten, but about one magnetic run in fifty ended in another state."}, "notes": ["The moments are spins alone, and a site's is that within a sphere whose radius is about 0.4 of its atom's shortest bond.", "A label such as Pt1 counts that element's sites, in the structure's order.", "The values with spin–orbit coupling rest on a further run, with no atom moved and the spins started along c. All the others leave it out."], "caution": "Some of these results are doubtful; see the notes after them.", "structure": {"cell": {"a": 4.098, "c": 10.95}, "sites": [["Y", "2g", 0, 0.5, 0.2643], ["Ti", "1a", 0, 0, 0], ["Pt", "1c", 0.5, 0.5, 0.5], ["Pt", "1d", 0, 0, 0.5], ["Pt", "2g", 0, 0.5, 0.8599], ["Ge", "1b", 0.5, 0.5, 0], ["Ge", "2g", 0, 0.5, 0.6391]], "relaxed_in": "r²SCAN", "starting_structure": "a calculated one from the Alexandria database"}, "values": {"magnetic_order": "ferromagnetic", "kind_of_order_is_decided_in_this_method": false, "net_moment_μB_per_formula_unit": 0.77, "magnetisation_T": 0.049, "site_moments_μB": {"Y": 0.05, "Ti": 0.24, "Pt1": 0.08, "Pt2": 0.07}, "spin_polarisation_at_fermi_level_percent": -24, "with_spin_orbit": {"sizes_of_spin_moments_μB": {"Ti": 0.16}, "net_spin_moment_μB_per_formula_unit": 0.49}, "without_it_on_the_same_k_points": {"sizes_of_spin_moments_μB": {"Ti": 0.3}, "net_spin_moment_μB_per_formula_unit": 1.03}, "list_of_orders": [{"order": "parallel spins", "energy_meV_per_magnetic_atom": 0}, {"order": "spins opposed in all of the Ti–Ti pairs at 10.95 Å", "energy_meV_per_magnetic_atom": 9.5}, {"order": "no moments", "energy_meV_per_magnetic_atom": 16.1}]}, "ground_state": {"method": "r²SCAN", "program": "dft", "energy_above_hull_meV_per_atom": 88}, "notes_on_the_results": {"notes": ["By their coarse meshes of k-points, the list's energies can be several meV off.", "The polarisation is averaged over about 0.1 eV, and is negative since it favours the minority spin.", "The magnetic order is undecided, since the lowest states are too close to rank with confidence. One of them has opposed spins and no net moment, and the values are for another. DFT often gives a metal weak moments that the real one lacks, so this one's may not be real.", "This is the lowest state found from seven collinear starts. The list's distances and energies, per Ti, are from rougher runs with fewer k-points, on the structure relaxed from parallel spins. With the full k-points, and relaxed only where that promised a gain, the best other state lies 3.6 meV per Ti higher.", "Its states at the Fermi level have no value with spin–orbit coupling, since the ground state and the further runs with it and without it don't all have the same net moment, which may or may not be the coupling's doing."]}}